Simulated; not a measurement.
{"step": "AlCl3* → AlCl2* + Cl*", "covered_by": "Cl*, 6 in the cell, or 5.6 a nm²", "face": "RuAl(100)", "about": "Part of a network of reactions for the thermal atomic layer deposition of RuAl on itself. The slab was cut from the crystal at rev-vdW-DF2's lattice (a = 2.993 Å), and is 8.8 Å thick, with its lowest 57% of atoms held and Al outermost. In rev-vdW-DF2 it had the lowest surface energy of 8 endings of 5 low-index faces that aren't polar, each in its smallest cell, at chemical potentials midway between those of the film's equilibria with its two neighbouring solids. In rev-vdW-DF2's tests of this slab with Cl, CO and an adatom, a finer k-mesh than the energies' moved an energy of adsorption by up to 0.02 eV (0.9%), a wider cell (where the site was the same) by 0.02 eV (0.9%), and more held layers by 0.02 eV (1.2%), where the percentages are of those energies' mean size.", "method": "Plane-wave PAW DFT in our DFT code. rev-vdW-DF2 made the structures and vibrations, from starts that learned potentials proposed, and r²SCAN+rVV10, optB88-vdW and RPBE are single points on those structures. optB88-vdW is close kin to rev-vdW-DF2, so their agreement shows little. RPBE has no dispersion, so it binds large fragments too weakly, to the slab and to each other. A star marks what is adsorbed. Energies are electronic, with no zero-point energy unless they say so. PET-MAD ran with D3 dispersion. The slab is Al48Ru36, with its lowest 48 atoms held, in a cell of 1.07 nm² by 25 Å, with a dipole correction. Its k-mesh is 2×2 shifted for structures and 3×3 for energies, which are extrapolated from a Gaussian smearing of 0.2 eV. Each energy had a search for lower electronic states. rev-vdW-DF2's also tested for a magnet, and the other methods have spin only where it found one. In a bond or a structure the slab's atoms are marked (s) and the layer's (l), and z is from the slab's highest atom under the layer alone. Atoms count as bonded within 1.22 times the sum of their covalent radii plus 0.1 Å, and hollows of different stacking aren't told apart. Wavenumbers are with the slab held still, so by the reduced mass the stretch of a bond to one of its atoms is too low, by up to about half where that atom is much the lighter. The layer is held still too, so the stretch of a heavy atom's bond to one of its light atoms can be several times too low. The layer's copies are spectators, and whatever the equation names is added to them. Every structure has that same count, which stay whole on the slab but are arranged anew, and its energy is taken against the layer alone, as its own search arranged it, which needn't be the lowest way. What is added can squeeze the spectators into the rest of a small cell, which can cost more than on a wide face at this coverage. Only a metal atom that is added, bare or in a complex, may bond to spectators, and not if one of its ligands is their like. Any other bond to one counts as another species, and so as another step. Whether such a layer would form, or last at a process's temperature, isn't tested here. Each reactant and product is at its lowest found, in a cell of its own with the whole layer. But AlCl3* was sought by landing the free molecule, so a lower form may lie behind a barrier. A path may pass through such a form, and the values still count from the given one.", "the_layer_alone_in_rev-vdW-DF2": {"copies_by_their_bonds": {"Cl to 1 Al": 3, "Cl to 2 Al": 3}}, "search": "The learned potential PET-MAD began 18 scans and 40 guesses with the bonds half made, tried tops in 64 further arrangements of the spectators, and refined the lowest. DFT tried 2 of its lowest paths, and a lower one may exist. Moves between sites, of the spectators too, are taken to be faster than the step.", "known_errors": ["Against 15 barriers of small molecules on Ru, Rh, Ir and NiAl, derived from measurements (three are those of functionals that match molecular beams, one of them RPBE), the mean absolute error was 0.41 eV (46% of the mean size) in rev-vdW-DF2, 0.50 (55%) in r²SCAN+rVV10, 0.35 (39%) in optB88-vdW and 0.16 (18%) in RPBE. On average rev-vdW-DF2 put the 7 from the gas 0.56 eV (77%) too low, the 5 splittings on the surface 0.29 eV (31%) too low and the 3 recombinations 0.28 eV (22%) too high. In rev-vdW-DF2, 29 differences between them of over 0.2 eV (0.87 on average) were 58% off, and 86% had the right sign. So rev-vdW-DF2 missed our pass mark (0.2 eV and 25%, with differences under 50% off and 85% right in sign). RPBE met it. Trends between faces are barely tested. No measured case had a halogen, a precursor or a large ligand, or was on Mo or a silicide.", "In all 26 whole reactions that were checked against tabulated enthalpies (of metal halides, carbonyls and RuO₄), all four methods put the way from the gaseous precursor to the film too far uphill, by a mean 1.6 to 1.9 eV a molecule (47% to 57% of the mean size). Their spread doesn't show this error, and how it's shared among the steps is unknown.", "That check is of clean faces. Among spectators only two values were checked, water's binding among O on Ru and CO's barrier to burning among O on Rh (with 0.44 of a layer, against the measured 0.5), and the mean absolute error was 0.18 eV (20% of the mean size) in rev-vdW-DF2, 0.33 (37%) in r²SCAN+rVV10, 0.18 (21%) in optB88-vdW and 0.27 (30%) in RPBE. These are too few for a pass.", "A lower arrangement may exist. A fragment that is no step's reactant has seldom had such a start.", "Of 161 random states and tops on covered faces, a search twice as long from another seed found one lower by over 0.1 eV for 29 (18%), by 1.12 eV at most, and only a higher one for 25. It found one for 1 of the 2 that had none.", "In 14 random cases with no spin in the narrower cells, VASP's r²SCAN+rVV10 gave the saddles' heights over their two ends within 0.008 eV of this program's on average (1.0% of their mean size), and 0.04 eV at worst."], "outcome": "The top is a saddle that was converged on DFT's forces, with a negative curvature along its mode. DFT relaxations from its two sides gave the structures before and after it. Those could stop at 0.05 eV/Å, so either may be a shelf and no true minimum.", "top_above_the_reactants_eV": {"covered": {"rev-vdW-DF2": 0.56, "r²SCAN+rVV10": 0.65, "optB88-vdW": 0.55, "RPBE": 0.55, "range": "0.10 eV, 17% of their mean size (0.10 eV without RPBE)"}, "clean": {"rev-vdW-DF2": 0.57, "r²SCAN+rVV10": 0.69, "optB88-vdW": 0.54, "RPBE": 0.51}}, "top_above_the_free_molecule_eV": {"covered": {"rev-vdW-DF2": -1.49, "r²SCAN+rVV10": -1.62, "optB88-vdW": -1.53, "RPBE": 0.09, "range": "1.71 eV, 145% of their mean size (0.13 eV without RPBE)", "signs": "differ, but only by RPBE's"}, "clean": {"rev-vdW-DF2": -1.98, "r²SCAN+rVV10": -1.97, "optB88-vdW": -2.03, "RPBE": -1.16}}, "rise_of_the_top_from_the_clean_face_eV": {"rev-vdW-DF2": 0.49, "r²SCAN+rVV10": 0.35, "optB88-vdW": 0.5, "RPBE": 1.25, "range": "0.90 eV, 139% of their mean size (0.15 eV without RPBE)", "signs": "agree"}, "rates": {"about": "By transition-state theory, at kT/h over the highest in free energy of the top and the two sides, with no tunnelling, diffusion or count of equivalent paths. Where two fragments meet, a constant is per site, and is to be multiplied by both coverages. The adsorbate's atoms vibrate harmonically on a rigid slab, with imaginary modes and those under 50 cm⁻¹ raised to that, which understates the entropy of what is loosely bound. They leave out the layer's own vibrations and the entropy of its arrangements. The products apart have no energy here, so no rise to them is counted.", "°C": [200, 300, 400], "forward": {"rev-vdW-DF2_zero_point_change_to_the_top_eV": -0.02, "rev-vdW-DF2_prefactor_over_the_top_at_300_°C_per_s": "7.2e+12", "log10_rate_constant_per_s": {"rev-vdW-DF2": [7.0, 8.1, 8.8], "r²SCAN+rVV10": [6.1, 7.3, 8.2], "optB88-vdW": [7.2, 8.2, 8.9], "RPBE": [7.2, 8.2, 8.9], "range": [1.1, 0.9, 0.7], "range_without_RPBE": [1.1, 0.9, 0.7]}}, "from_the_gas": {"about": "Of an ideal gas that is trapped at every collision, and then either leaves or takes this step, on 15 sites a nm². It assumes a free way to where the path begins, which may be a ready hole in the layer, so the real chance may be orders of magnitude lower.", "collisions_per_site_and_s_at_10_Pa": [7000.0, 6400.0, 5900.0], "log10_chance_per_collision_if_the_way_in_is_free": {"rev-vdW-DF2": [0.0, 0.0, 0.0], "r²SCAN+rVV10": [0.0, 0.0, 0.0], "optB88-vdW": [0.0, 0.0, 0.0], "RPBE": [-6.7, -6.3, -6.0], "range": [6.7, 6.3, 6.0], "range_without_RPBE": [0.0, 0.0, 0.0]}}}, "in_rev-vdW-DF2": {"apart": {"AlCl3*": "Al to 4 Al and 1 Ru; Cl to 1 Al (×3)", "Cl*": "Cl to 1 Al"}, "along_the_path": {"before": {"eV_against_the_top_on_the_structures_mesh": -0.56, "parting_Al1–Cl2_Å": 2.26, "bonded": "Al to 4 Al and 1 Ru; Cl to 1 Al (×3)"}, "top": {"eV_against_the_top_on_the_structures_mesh": 0.0, "parting_Al1–Cl2_Å": 3.22, "bonded": "Al to 4 Al and 1 Ru; Cl to 2 Al; Cl to 1 Al (×2)"}, "after": {"eV_against_the_top_on_the_structures_mesh": 0.0, "parting_Al1–Cl2_Å": 3.38, "bonded": "Al to 4 Al and 1 Ru; Cl to 2 Al; Cl to 1 Al (×2)"}}, "at_the_top": {"bonds_to_the_slab_Å": {"Al1–Ru(s)": [2.43], "Al1–Al(s)": [2.74, 2.76, 2.77, 2.83], "Cl2–Al(s)": [2.32, 2.55], "Cl3–Al(s)": [2.57], "Cl4–Al(s)": [2.56]}, "own_bonds_Å": {"Al1–Cl3": 2.17, "Al1–Cl4": 2.17}, "bader_charge_e": -0.4, "bader_charges_e": {"Al1": 2.03, "Cl2": -0.81, "Cl3": -0.81, "Cl4": -0.81}, "work_function_eV": {"the_layer_alone": 5.76, "with_it": 5.74}, "wavenumbers_cm-1": "11 85 98 103 131 138 164 175 225 252 435 514", "to_the_nearest_spectators_Å": ["Al1–Cl(l) 3.42", "Cl2–Cl(l) 3.50", "Cl3–Cl(l) 3.54"], "structure_Å": "Al1 0.00 0.00 1.37; Cl2 2.81 1.51 1.82; Cl3 -0.64 1.80 2.39; Cl4 0.53 -1.84 2.40; Ru(s) -0.04 -0.02 -1.05; Al(s) -0.50 2.23 -0.13; Al(s) 2.25 0.48 -0.18; Al(s) -2.32 -0.53 -0.17; Al(s) 0.42 -2.27 -0.13; Al(s) 3.67 2.84 -0.17; Cl(l) -2.97 -1.65 1.80; Cl(l) 4.28 -1.65 2.07; Cl(l) -2.11 4.96 1.78"}}, "notes": ["The clean face's top is no saddle."], "doubts": ["The barrier to getting through the layer from the gas has no estimate here, and may be what limits this step.", "Some of these results are doubtful; see the notes after them."], "notes_on_the_results": {"doubts": ["On a rigid slab the saddle has no imaginary mode, so its lowest one is left out of the rates."]}, "run_times": ["a search for a fragment's layers with the learned potential PET-MAD (104 atoms): 2,814 s on 16 vCPUs (AMD EPYC).", "anneals by molecular dynamics, and relaxations with a learned potential, and not DFT (90 atoms): 114 s on one shared H100.", "relaxations with a learned potential, and not DFT (90 atoms): 2 s on one shared H100.", "rev-vdW-DF2 relaxation of a slab in our DFT code, 5 runs (90 atoms): 58 to 69 s each on 16 vCPUs (AMD EPYC).", "rev-vdW-DF2 single point on a slab in our DFT code, with a search for lower electronic states, 3 runs (90 to 94 atoms): 25 to 788 s each on 16 vCPUs (AMD EPYC, Intel Xeon).", "a search for a fragment's poses with the learned potential PET-MAD (88 atoms): 437 s on 16 vCPUs (AMD EPYC).", "a search for a step's saddles with the learned potential PET-MAD, 2 runs (88 to 94 atoms): 785 to 1,681 s each on 16 vCPUs (AMD EPYC, Intel Xeon).", "a search for a fragment's poses among spectators with the learned potential PET-MAD (94 atoms): 461 s on 16 vCPUs (Intel Xeon).", "rev-vdW-DF2 search for a saddle and its ends in our DFT code, with the learned potential PET-MAD choosing the steps (94 atoms): 619 s on 16 vCPUs (AMD EPYC).", "r²SCAN+rVV10 single point on a slab in our DFT code, with a search for lower electronic states, 2 runs (90 to 94 atoms): 137 to 163 s each on 16 vCPUs (AMD EPYC).", "optB88-vdW single point on a slab in our DFT code, with a search for lower electronic states, 2 runs (90 to 94 atoms): 50 to 56 s each on 16 vCPUs (AMD EPYC).", "RPBE single point on a slab in our DFT code, with a search for lower electronic states, 2 runs (90 to 94 atoms): 41 to 53 s each on 16 vCPUs (AMD EPYC, Intel Xeon).", "rev-vdW-DF2 force constants of an adsorbate by finite differences in our DFT code (94 atoms): 317 s on 16 vCPUs (AMD EPYC)."]}